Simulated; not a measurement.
{"formula": "La4SbS3", "space_group": "Pmmm", "property": "Bader charges", "method": {"name": "r²SCAN+rVV10, with Bader's analysis of the density", "program": "our DFT code", "known_error": "In our tests on over 100 crystals, our DFT code's and VASP's mean charges of an element differed by 0.01 e in the median, and by about 0.3 e at most, in perchlorates, where our DFT code's match a calculation with all the electrons."}, "notes": ["Sites are numbered by element in the order of the structure's list, and are given only where an element's atoms differ by 0.05 e or more.", "A Bader charge is not an oxidation state: in a salt it's usually smaller, and in an alloy it also counts how the atoms share the space.", "Our own script averages the atoms' charges, and gives any maximum of the density on a bond between two like atoms of a non-metal or metalloid to those atoms.", "Electrons between the atoms, as in an electride, count as an atom's unless the density has a maximum there.", "The values leave out spin–orbit coupling."], "values": {"mean_charges_e": {"La": 1.58, "Sb": -1.67, "S": -1.55}, "charges_of_unlike_sites_e": {"S1": -1.58, "S2": -1.53}, "mean_basin_volumes_Å3": {"La": 23.3, "Sb": 39.6, "S": 29.7}}, "structure": {"cell": {"a": 4.263, "b": 6.077, "c": 8.56}, "sites": [["La", "1a", 0, 0, 0], ["La", "1c", 0, 0, 0.5], ["La", "2t", 0.5, 0.5, 0.2694], ["Sb", "1e", 0, 0.5, 0], ["S", "1g", 0, 0.5, 0.5], ["S", "2s", 0.5, 0, 0.2532]], "relaxed_in": "r²SCAN+rVV10", "starting_structure": "a calculated one from the Alexandria database"}, "ground_state": {"method": "r²SCAN+rVV10", "program": "our DFT code", "energy_above_hull_meV_per_atom": 62, "magnetic_order": "none"}, "run_times": {"this_property": ["Our DFT code, r²SCAN+rVV10 single point with Bader charges (8 atoms, 384 k-points): 38 s on 4 vCPUs (AMD EPYC)."]}}